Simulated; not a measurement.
{"series": "Au adatoms at steps of Zr", "what_changes": "the step", "about": "These values are gathered from the members' own records, and the series may have further members that aren't given here. A pair of members is compared in the methods that have both. The methods disagree on it if two put it in opposite orders, each by more than any stated margin, and it's otherwise too close to tell if one is within that margin. Signs are counted likewise. A percentage is null where the mean size is within the margin. Agreement between methods doesn't show that they're right.", "quantities": [{"quantity": "barrier for hopping along the step's foot, in eV", "methods_and_checks": ["Plane-wave PAW in the DFT code. Sites and paths were searched on a learned potential that was corrected to each member's first method, and were converged in every semilocal one, while any hybrid's values are single points. The steps lie only four to six rows apart, and wider terraces weren't tried. That, the slab's thinness and its k-mesh can each move a small value by a large part of itself. A barrier for hopping is the highest saddle on the lowest route that was found from the adatom's lowest site to a copy of it, less that site's energy. Against 5 measured barriers along steps, r²SCAN+rVV10's median error is 35% (0.27 eV), and against 10 measured Ehrlich–Schwoebel barriers it is 0.15 eV (120% of their mean size), with 0.68 eV the worst. PBEsol's are 39% and 136%, and RPBE's 30% and 98%. Always guessing the median measured value would err by 18% and 0.05 eV (44%), so both miss our marks. It was noticed afterwards that one measured descent probably counts from a trap at the step's brink. Counted so, r²SCAN+rVV10's median error falls to 0.10 eV (85%), which still misses. Real steps have kinks, at which descent can be easier."], "members": [{"member": "a B step (with a triangular microfacet) of Zr(0001)", "note": "Its own record lists a doubt.", "PBEsol": 0.273, "r²SCAN+rVV10": 0.343, "RPBE": 0.291}, {"member": "an A step (with a square microfacet) of Zr(0001)", "note": "Its own record lists a doubt.", "PBEsol": 0.4, "r²SCAN+rVV10": 0.416, "RPBE": 0.366}], "agreement": {"margin": 0.02, "all methods": {"on_each_member's_sign": {"agree": 2, "disagree": 0}, "on_each_pair's_order": {"agree": 1, "disagree": 0}}, "r²SCAN+rVV10 against PBEsol": {"on_each_member's_sign": {"agree": 2, "disagree": 0}, "on_each_pair's_order": {"agree": 1, "disagree": 0}, "mean_difference": 0.043, "mean_absolute_difference_as_percent_of_the_mean_size": 12.8, "mean_absolute_difference_in_changes_between_members_as_percent_of_their_mean_size": 42.5}, "RPBE against PBEsol": {"on_each_member's_sign": {"agree": 2, "disagree": 0}, "on_each_pair's_order": {"agree": 1, "disagree": 0}, "mean_difference": -0.008, "mean_absolute_difference_as_percent_of_the_mean_size": 7.7, "mean_absolute_difference_in_changes_between_members_as_percent_of_their_mean_size": 40.9}}}, {"quantity": "Ehrlich–Schwoebel barrier, by a hop, in eV", "methods_and_checks": ["Plane-wave PAW in the DFT code. Sites and paths were searched on a learned potential that was corrected to each member's first method, and were converged in every semilocal one, while any hybrid's values are single points. The steps lie only four to six rows apart, and wider terraces weren't tried. That, the slab's thinness and its k-mesh can each move a small value by a large part of itself. An Ehrlich–Schwoebel barrier is the descent's saddle less that of the terrace's hop. Against 5 measured barriers along steps, r²SCAN+rVV10's median error is 35% (0.27 eV), and against 10 measured Ehrlich–Schwoebel barriers it is 0.15 eV (120% of their mean size), with 0.68 eV the worst. PBEsol's are 39% and 136%, and RPBE's 30% and 98%. Always guessing the median measured value would err by 18% and 0.05 eV (44%), so both miss our marks. It was noticed afterwards that one measured descent probably counts from a trap at the step's brink. Counted so, r²SCAN+rVV10's median error falls to 0.10 eV (85%), which still misses. Real steps have kinks, at which descent can be easier."], "members": [{"member": "a B step (with a triangular microfacet) of Zr(0001)", "note": "Its own record lists a doubt.", "PBEsol": 0.695, "r²SCAN+rVV10": 0.547, "RPBE": 0.441}, {"member": "an A step (with a square microfacet) of Zr(0001)", "note": "Its own record lists a doubt.", "PBEsol": 0.589, "r²SCAN+rVV10": 0.508, "RPBE": 0.355}], "agreement": {"margin": 0.02, "all methods": {"on_each_member's_sign": {"agree": 2, "disagree": 0}, "on_each_pair's_order": {"agree": 1, "disagree": 0}}, "r²SCAN+rVV10 against PBEsol": {"on_each_member's_sign": {"agree": 2, "disagree": 0}, "on_each_pair's_order": {"agree": 1, "disagree": 0}, "mean_difference": -0.114, "mean_absolute_difference_as_percent_of_the_mean_size": 17.8, "mean_absolute_difference_in_changes_between_members_as_percent_of_their_mean_size": 63.2}, "RPBE against PBEsol": {"on_each_member's_sign": {"agree": 2, "disagree": 0}, "on_each_pair's_order": {"agree": 1, "disagree": 0}, "mean_difference": -0.244, "mean_absolute_difference_as_percent_of_the_mean_size": 38.0, "mean_absolute_difference_in_changes_between_members_as_percent_of_their_mean_size": 18.9}}}, {"quantity": "Ehrlich–Schwoebel barrier, by exchange, in eV", "methods_and_checks": ["Plane-wave PAW in the DFT code. Sites and paths were searched on a learned potential that was corrected to each member's first method, and were converged in every semilocal one, while any hybrid's values are single points. The steps lie only four to six rows apart, and wider terraces weren't tried. That, the slab's thinness and its k-mesh can each move a small value by a large part of itself. An Ehrlich–Schwoebel barrier is the descent's saddle less that of the terrace's hop. Against 5 measured barriers along steps, r²SCAN+rVV10's median error is 35% (0.27 eV), and against 10 measured Ehrlich–Schwoebel barriers it is 0.15 eV (120% of their mean size), with 0.68 eV the worst. PBEsol's are 39% and 136%, and RPBE's 30% and 98%. Always guessing the median measured value would err by 18% and 0.05 eV (44%), so both miss our marks. It was noticed afterwards that one measured descent probably counts from a trap at the step's brink. Counted so, r²SCAN+rVV10's median error falls to 0.10 eV (85%), which still misses. Real steps have kinks, at which descent can be easier."], "members": [{"member": "a B step (with a triangular microfacet) of Zr(0001)", "note": "Its own record lists a doubt.", "PBEsol": 0.311, "r²SCAN+rVV10": 0.288, "RPBE": 0.408}, {"member": "an A step (with a square microfacet) of Zr(0001)", "note": "Its own record lists a doubt.", "PBEsol": 0.268, "r²SCAN+rVV10": 0.385, "RPBE": 0.531}], "agreement": {"margin": 0.02, "all methods": {"on_each_member's_sign": {"agree": 2, "disagree": 0}, "on_each_pair's_order": {"agree": 0, "disagree": 1}}, "r²SCAN+rVV10 against PBEsol": {"on_each_member's_sign": {"agree": 2, "disagree": 0}, "on_each_pair's_order": {"agree": 0, "disagree": 1}, "mean_difference": 0.047, "mean_absolute_difference_as_percent_of_the_mean_size": 24.2, "mean_absolute_difference_in_changes_between_members_as_percent_of_their_mean_size": 325.6}, "RPBE against PBEsol": {"on_each_member's_sign": {"agree": 2, "disagree": 0}, "on_each_pair's_order": {"agree": 0, "disagree": 1}, "mean_difference": 0.18, "mean_absolute_difference_as_percent_of_the_mean_size": 62.2, "mean_absolute_difference_in_changes_between_members_as_percent_of_their_mean_size": 386.0}}}, {"quantity": "energy at the step's foot, from the terrace, in eV", "methods_and_checks": ["Plane-wave PAW in the DFT code. Sites and paths were searched on a learned potential that was corrected to each member's first method, and were converged in every semilocal one, while any hybrid's values are single points. The steps lie only four to six rows apart, and wider terraces weren't tried. That, the slab's thinness and its k-mesh can each move a small value by a large part of itself. It is negative where the step's foot binds the adatom more strongly than the terrace does. It wasn't checked against measurements."], "members": [{"member": "a B step (with a triangular microfacet) of Zr(0001)", "note": "Its own record lists a doubt.", "PBEsol": -0.315, "r²SCAN+rVV10": -0.384, "RPBE": -0.163}, {"member": "an A step (with a square microfacet) of Zr(0001)", "note": "Its own record lists a doubt.", "PBEsol": -0.446, "r²SCAN+rVV10": -0.505, "RPBE": -0.277}], "agreement": {"margin": 0.02, "all methods": {"on_each_member's_sign": {"agree": 2, "disagree": 0}, "on_each_pair's_order": {"agree": 1, "disagree": 0}}, "r²SCAN+rVV10 against PBEsol": {"on_each_member's_sign": {"agree": 2, "disagree": 0}, "on_each_pair's_order": {"agree": 1, "disagree": 0}, "mean_difference": -0.064, "mean_absolute_difference_as_percent_of_the_mean_size": 16.8, "mean_absolute_difference_in_changes_between_members_as_percent_of_their_mean_size": 7.6}, "RPBE against PBEsol": {"on_each_member's_sign": {"agree": 2, "disagree": 0}, "on_each_pair's_order": {"agree": 1, "disagree": 0}, "mean_difference": 0.16, "mean_absolute_difference_as_percent_of_the_mean_size": 42.2, "mean_absolute_difference_in_changes_between_members_as_percent_of_their_mean_size": 13.0}}}, {"quantity": "adsorption energy at the step's foot, in eV", "methods_and_checks": ["Plane-wave PAW in the DFT code. Sites and paths were searched on a learned potential that was corrected to each member's first method, and were converged in every semilocal one, while any hybrid's values are single points. The steps lie only four to six rows apart, and wider terraces weren't tried. That, the slab's thinness and its k-mesh can each move a small value by a large part of itself. An adsorption energy is from the clean slab and the free atom, and is negative where the atom binds. Against 26 measured adsorption energies of metal atoms, nearly all on metals, r²SCAN+rVV10's median error is 26% (0.53 eV; always guessing the measured median gives 15%), and it binds too strongly in 21. That misses our mark of 10%."], "members": [{"member": "a B step (with a triangular microfacet) of Zr(0001)", "note": "Its own record lists a doubt.", "PBEsol": -4.997, "r²SCAN+rVV10": -5.084, "RPBE": -3.966}, {"member": "an A step (with a square microfacet) of Zr(0001)", "note": "Its own record lists a doubt.", "PBEsol": -5.174, "r²SCAN+rVV10": -5.256, "RPBE": -4.127}], "agreement": {"margin": 0.02, "all methods": {"on_each_member's_sign": {"agree": 2, "disagree": 0}, "on_each_pair's_order": {"agree": 1, "disagree": 0}}, "r²SCAN+rVV10 against PBEsol": {"on_each_member's_sign": {"agree": 2, "disagree": 0}, "on_each_pair's_order": {"agree": 1, "disagree": 0}, "mean_difference": -0.0845, "mean_absolute_difference_as_percent_of_the_mean_size": 1.7, "mean_absolute_difference_in_changes_between_members_as_percent_of_their_mean_size": 2.8}, "RPBE against PBEsol": {"on_each_member's_sign": {"agree": 2, "disagree": 0}, "on_each_pair's_order": {"agree": 1, "disagree": 0}, "mean_difference": 1.04, "mean_absolute_difference_as_percent_of_the_mean_size": 20.4, "mean_absolute_difference_in_changes_between_members_as_percent_of_their_mean_size": 9.0}}}]}